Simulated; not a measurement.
{"formula": "NaTl2YBr6", "space_group": "P2_1/c", "property": "orbital make-up of the electronic states", "method": {"name": "r²SCAN+rVV10, with Löwdin's projections of the states", "program": "our DFT code", "known_error": "In our tests on 61 crystals, our DFT code and VASP agreed within 0.05 eV on a centre and 1 point on a share nine times in ten, but another choice of orbitals often changes a share by 10 to 60% of itself, and typically moves a centre by 0.1 eV, or by 0.3 for an early metal's d and 0.7 for a metal's p."}, "notes": ["Our DFT code projects the states on free atoms' orbitals, made orthogonal by Löwdin's method, and our own script averages over energy, so counts and shares are approximate.", "A shell's centre is the mean energy of the middle 80% of its filled states, over all its element's atoms, and its marks are the means around their 10% and 90% points. Its count includes its share of the bonds, so a formally empty shell has one too.", "Energies are from the valence-band top, and states are counted down to −17 eV. A shell may have gaps between its marks, so its centre is a mean and needn't be a level. Weight in a distant band can pull a mark far out, and the centre too.", "The shares of the highest filled and the lowest empty state are means over any states that are degenerate with them. Those within 0.3 eV can differ, since a flatter band nearby can outweigh that state.", "The rest of the states lies in shells that aren't named, such as most elements' outer s, or in no orbital, as between the atoms. Most metals' empty p shells aren't projected on, so their neighbours' counts and shares take in part of that weight.", "The d shell of Y is wide enough to take in part of the neighbours' states, so its weight in the filled states can be too high.", "These states are calculated without spin–orbit coupling, which would split Br 4p and Tl 6p.", "The remaining notes are on the crystal's structure and ground state.", "The gap of a halide in r²SCAN+rVV10 is typically 25 to 35% too narrow, by our tests.", "With spin–orbit coupling a gap in r²SCAN+rVV10 is usually too narrow, so it needn't be nearer the real one than the gap without."], "values": {"filled_shells": {"Tl 6s": {"electrons_per_atom": 2.0, "centre_eV": -3.09, "lower_mark_eV": -4.3, "upper_mark_eV": -0.2}, "Tl 6p": {"electrons_per_atom": 0.8, "centre_eV": null, "lower_mark_eV": null, "upper_mark_eV": -1.0}, "Y 4d": {"electrons_per_atom": 1.7, "centre_eV": null, "lower_mark_eV": null, "upper_mark_eV": -1.1}, "Br 4p": {"electrons_per_atom": 5.4, "centre_eV": -1.49, "lower_mark_eV": -2.7, "upper_mark_eV": -0.5}}, "shares_within_0.3_eV_of_the_valence_band_top_percent": {"Br 4p": 73, "Tl 6s": 24, "Y 4d": 1, "Tl 6p": 1, "the rest": 1}, "shares_within_0.3_eV_of_the_conduction_band_bottom_percent": {"Y 4d": 55, "Tl 6p": 31, "Br 4p": 6, "the rest": 7}, "shares_of_the_highest_filled_state_percent": {"Br 4p": 74, "Tl 6s": 24, "Y 4d": 1, "the rest": 1}, "shares_of_the_lowest_empty_state_percent": {"Y 4d": 50, "Tl 6p": 40, "Br 4p": 3, "the rest": 6}}, "structure": {"cell": {"a": 7.377, "b": 8.015, "c": 13.007, "beta": 123.37}, "sites": [["Na", "2a", 0, 0, 0], ["Tl", "4e", 0.2151, 0.0871, 0.7483], ["Y", "2d", 0.5, 0, 0.5], ["Br", "4e", 0.1396, 0.183, 0.4526], ["Br", "4e", 0.2749, 0.7001, 0.4515], ["Br", "4e", 0.3589, 0.0203, 0.2532]], "relaxed_in": "r²SCAN+rVV10", "starting_structure": "a calculated one from the Open Quantum Materials Database"}, "ground_state": {"method": "r²SCAN+rVV10", "program": "our DFT code", "energy_above_hull_meV_per_atom": 13, "magnetic_order": "none"}, "notes_on_the_results": {"notes": ["Part of Tl 6p lies far down, among the s bands, which pull its lower mark down to −13.7 eV, and can pull its centre too, which comes out at −3.71 eV, so neither is given as a value.", "Part of Y 4d lies far down, among the s bands, which pull its lower mark down to −13.0 eV, and can pull its centre too, which comes out at −3.14 eV, so neither is given as a value."]}, "run_times": {"this_property": ["Our DFT code, r²SCAN+rVV10 single point with density of states (20 atoms, 36 k-points, 280-point k-mesh for the density of states): 34 s on 16 vCPUs (AMD EPYC)."]}}